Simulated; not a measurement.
{"formula": "CuHgInTe3", "space_group": "Cm", "property": "electronic permittivity and Born charges", "method": {"name": "HSE06 perturbation theory, with the ions held, on the structure from r²SCAN+rVV10", "program": "dft", "known_error": "In our tests of HSE06 on 19 crystals without moments, the electronic permittivity was typically 2% from the measured one, and at worst 35% too low."}, "notes": ["HSE06, or a U, can also open a gap in a crystal that is really a metal, and an insulator's response then doesn't apply to it.", "The structure's stability wasn't tested in HSE06.", "The remaining notes are on the crystal's structure and ground state.", "The ground state's two gaps alone don't show whether spin–orbit coupling has inverted the bands.", "r²SCAN+rVV10 puts Cu's and Ag's filled d levels too high, so such a compound's gap is typically 0.6 to 1.1 eV too narrow, and can close."], "caution": "Some of these results are doubtful; see the notes after them.", "values": {"electronic_permittivity": null, "refractive_index": null, "principal_refractive_indices": null, "birefringence": null, "reflectance_below_the_gap": null, "electronic_polarisability_Å3_per_formula_unit": null, "electronic_permittivity_tensor": null, "born_charges_e": null}, "structure": {"cell": {"a": 14.804, "b": 4.452, "c": 6.318, "beta": 115.28}, "sites": [["Cu", "2a", 0, 0, 0], ["Hg", "2a", 0.3405, 0, 0.324], ["In", "2a", 0.6625, 0, 0.6391], ["Te", "2a", 0.1544, 0, 0.9096], ["Te", "2a", 0.5006, 0, 0.2007], ["Te", "2a", 0.8449, 0, 0.605]], "relaxed_in": "r²SCAN+rVV10", "starting_structure": "a calculated one, made by putting other elements into a structure from the Materials Project or the Crystallography Open Database and relaxing it with the learned potential PET-OMat"}, "ground_state": {"method": "r²SCAN+rVV10", "program": "dft", "energy_above_hull_meV_per_atom": 4, "magnetic_order": "none"}, "notes_on_the_results": {"notes": ["The numbers that follow are only as calculated, and are too unsure to count as results. The response to a field didn't converge with the k-points of our usual mesh, and no finer one was run.", "Electronic permittivity ε∞, with the ions held: 9.35 along b, and from 9.79 to 10.11 in the plane of a and c, with a mean of 9.75. Well below the gap and above the vibrations, the mean gives a refractive index of 3.123, and the birefringence is 0.121.", "Born charges in e, as means over directions: Cu +0.96, Hg +2.83, In +2.78, Te1 −2.30 (principal values −2.64, −2.60 and −1.67), Te2 −1.90 (principal values −2.46, −1.82 and −1.43), Te3 −2.36 (principal values −2.72, −2.59 and −1.76).", "The crystal has no gap in r²SCAN+rVV10, and a separate run found one of 0.55 eV in HSE06. Band gap in HSE06, with spin–orbit coupling: 0.32 eV, against 0.55 eV without it.", "Where the gap without exact exchange is narrow or closed, as it is here, HSE06's electronic permittivity can be far off."]}, "run_times": {"this_property": ["HSE06 single point (6 atoms, 48 k-points): 85 s on 16 vCPUs (AMD EPYC).", "HSE06 DFPT permittivity and Born charges with their ground state (6 atoms, 48 k-points): 13 min on 16 vCPUs (AMD EPYC).", "Together these used 4.0 vCPU-hours."]}}